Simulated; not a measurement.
{"formula": "C16H11NO2", "space_group": "P-1", "property": "Bader charges", "method": {"name": "r²SCAN+rVV10, with Bader's analysis of the density", "program": "our DFT code", "known_error": "In our tests on over 100 crystals, our DFT code's and VASP's mean charges of an element differed by 0.01 e in the median, and by about 0.3 e at most, in perchlorates, where our DFT code's match a calculation with all the electrons."}, "notes": ["Sites are numbered by element in the order of the structure's list, and are given only where an element's atoms differ by 0.05 e or more.", "A Bader charge is not an oxidation state: in a salt it's usually smaller, and in an alloy it also counts how the atoms share the space.", "Our own script averages the atoms' charges, and gives any maximum of the density on a bond between two like atoms of a non-metal or metalloid to those atoms.", "The remaining notes are on the crystal's structure and ground state.", "In a crystal of molecules, the gap in r²SCAN+rVV10 was typically 35 to 45% narrower than by G₀W₀ in our tests."], "values": {"mean_charges_e": {"C": 0.15, "H": 0.13, "O": -1.24, "N": -1.34}, "charges_of_unlike_sites_e": {"C1": -0.01, "C2": -0.03, "C3": -0.04, "C4": -0.01, "C5": -0.03, "C6": -0.02, "C7": -0.03, "C8": -0.02, "C9": -0.03, "C10": -0.01, "C11": -0.05, "C12": 0.54, "C13": -0.03, "C14": 0.53, "C15": 1.66, "C16": -0.04, "H1": 0.09, "H2": 0.1, "H3": 0.07, "H4": 0.07, "H5": 0.1, "H6": 0.07, "H7": 0.13, "H8": 0.1, "H9": 0.04, "H10": 0.04, "H11": 0.63}, "mean_basin_volumes_Å3": {"C": 10.3, "H": 5.8, "O": 16.3, "N": 14.4}}, "structure": {"cell": {"a": 6.995, "b": 9.397, "c": 9.173, "alpha": 105.44, "beta": 92.91, "gamma": 103.96}, "sites": [["C", "2i", 0.003, 0.133, 0.3508], ["C", "2i", 0.0465, 0.1369, 0.8016], ["C", "2i", 0.0726, 0.7366, 0.6098], ["C", "2i", 0.1135, 0.0009, 0.7638], ["C", "2i", 0.1238, 0.8598, 0.2783], ["C", "2i", 0.1511, 0.2758, 0.9242], ["C", "2i", 0.1842, 0.1257, 0.4249], ["C", "2i", 0.1899, 0.4202, 0.8998], ["C", "2i", 0.2041, 0.2701, 0.0711], ["C", "2i", 0.2371, 0.9896, 0.3899], ["C", "2i", 0.2528, 0.7372, 0.6773], ["C", "2i", 0.2804, 0.5485, 0.0194], ["C", "2i", 0.2991, 0.9976, 0.8296], ["C", "2i", 0.2933, 0.4044, 0.1845], ["C", "2i", 0.3208, 0.2599, 0.5399], ["C", "2i", 0.3672, 0.8692, 0.7879], ["H", "2i", 0.0139, 0.3642, 0.4767], ["H", "2i", 0.1542, 0.4325, 0.7883], ["H", "2i", 0.171, 0.1619, 0.0977], ["H", "2i", 0.1733, 0.7562, 0.2531], ["H", "2i", 0.308, 0.6364, 0.6426], ["H", "2i", 0.3128, 0.6618, 1.0027], ["H", "2i", 0.3351, 0.4044, 0.3002], ["H", "2i", 0.3706, 0.9821, 0.448], ["H", "2i", 0.3921, 0.1008, 0.9096], ["H", "2i", 0.5125, 0.8712, 0.8369], ["H", "2i", 0.4664, 0.6821, 0.294], ["O", "2i", 0.3209, 0.3932, 0.5538], ["O", "2i", 0.4461, 0.2216, 0.6257], ["N", "2i", 0.3323, 0.5418, 0.1592]], "relaxed_in": "r²SCAN+rVV10", "starting_structure": "a measured one from the Crystallography Open Database"}, "ground_state": {"method": "r²SCAN+rVV10", "program": "our DFT code", "energy_above_hull_meV_per_atom": 186, "magnetic_order": "none"}, "notes_on_the_results": {"notes": ["The remaining notes are on the crystal's structure and ground state.", "Its volume ends 7% smaller than in the measured structure from which it began. The calculation leaves out thermal and zero-point expansion."]}, "run_times": {"this_property": ["Our DFT code, r²SCAN+rVV10 single point with Bader charges (60 atoms, 80 k-points): 40 s on 16 vCPUs (AMD EPYC)."]}}